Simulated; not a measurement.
{"formula": "Hf2Zr3Zn3", "space_group": "Immm", "property": "Bader charges", "method": {"name": "r²SCAN, with Bader's analysis of the density", "program": "our DFT code", "known_error": "In our tests on over 100 crystals, our DFT code's and VASP's mean charges of an element differed by 0.01 e in the median, and by about 0.3 e at most, in perchlorates, where our DFT code's match a calculation with all the electrons."}, "notes": ["Sites are numbered by element in the order of the structure's list, and are given only where an element's atoms differ by 0.05 e or more.", "A Bader charge is not an oxidation state: in a salt it's usually smaller, and in an alloy it also counts how the atoms share the space.", "Our own script averages the atoms' charges, and gives any maximum of the density on a bond between two like atoms of a non-metal or metalloid to those atoms.", "Electrons between the atoms, as in an electride, count as an atom's unless the density has a maximum there.", "The values leave out spin–orbit coupling."], "values": {"mean_charges_e": {"Hf": 0.15, "Zr": 1.04, "Zn": -1.14}, "charges_of_unlike_sites_e": {"Zr1": 1.12, "Zr2": 1.0, "Zn1": -1.03, "Zn2": -1.19}, "mean_basin_volumes_Å3": {"Hf": 21.2, "Zr": 17.5, "Zn": 20.3}}, "structure": {"cell": {"a": 3.266, "b": 4.878, "c": 19.562}, "sites": [["Hf", "4i", 0, 0, 0.233], ["Zr", "2a", 0, 0, 0], ["Zr", "4j", 0.5, 0, 0.3765], ["Zn", "2c", 0.5, 0.5, 0], ["Zn", "4j", 0.5, 0, 0.1162]], "relaxed_in": "r²SCAN", "starting_structure": "a calculated one from the Alexandria database"}, "ground_state": {"method": "r²SCAN", "program": "our DFT code", "energy_above_hull_meV_per_atom": 47, "magnetic_order": "none"}, "run_times": {"this_property": ["Our DFT code, r²SCAN single point with Bader charges (8 atoms, 640 k-points): 63 s on 4 vCPUs (AMD EPYC)."]}}